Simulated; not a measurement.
{"formula": "Co5FeO12", "space_group": "C2/m", "property": "relaxed structure and formation energy", "method": {"name": "r²SCAN+U+rVV10 (U = 2.3 eV on Co and 2.5 eV on Fe)", "program": "dft", "known_error": "On oxides and halides with a U in our tests, it missed measured formation enthalpies by 0.03 eV per atom and volumes by 2% on average. Its competing phases and elements may have used any of our builds. Put on one zero, their energies agreed within 0.13 meV per atom in nine of ten, but about one magnetic run in fifty ended in another state."}, "notes": ["A learned potential took the relaxation's first steps, and DFT finished it. No distortion of lower symmetry was looked for, except any that an order of spins or orbitals brings, so the crystal may be unstable against one.", "The hull is built from a list of measured and predicted phases of these elements, in the same method. Most of those were relaxed by a learned potential and then loosely by DFT, which in a few left the potential's cell as it was.", "The energies of the metals with a U, and of O₂, F₂ and Cl₂, each have a shift that is fitted to measured formation enthalpies.", "A label such as Co1 counts that element's sites, in the structure's order.", "The formation energy is relative to Co's fitted energy, Fe's fitted energy and O₂'s fitted energy.", "Our list of phases has no other structure of this formula, so none was compared.", "In our tests on oxides, the gap in r²SCAN with a U missed measured ones by 0.5 eV on average, and was about as often too wide as too narrow.", "r²SCAN+U+rVV10 can choose the wrong magnetic order, or give one to a crystal that really has none."], "caution": "Some of these results are doubtful; see the notes after them.", "structure": {"cell": {"a": 4.864, "b": 8.424, "c": 8.847, "beta": 100.55}, "sites": [["Co", "2a", 0, 0, 0], ["Co", "4g", 0, 0.3333, 0], ["Co", "4h", 0, 0.1667, 0.5], ["Fe", "2d", 0, 0.5, 0.5], ["O", "4i", 0.1328, 0, 0.3918], ["O", "4i", 0.2979, 0, 0.8933], ["O", "8j", 0.2023, 0.1668, 0.1067], ["O", "8j", 0.1295, 0.3344, 0.3918]], "relaxed_in": "r²SCAN+U+rVV10 (U = 2.3 eV on Co and 2.5 eV on Fe)", "before_relaxation": {"source": "a calculated one from the Materials Project", "space_group": "C2/m", "cell": {"a": 4.962, "b": 8.616, "c": 9.869, "beta": 90.02}, "sites": [["Co", "2a", 0, 0, 0], ["Co", "4g", 0, 0.3333, 0], ["Co", "4h", 0, 0.1666, 0.5], ["Fe", "2d", 0, 0.5, 0.5], ["O", "4i", 0.1559, 0, 0.4024], ["O", "4i", 0.3333, 0, 0.9053], ["O", "8j", 0.1667, 0.1666, 0.0946], ["O", "8j", 0.1721, 0.328, 0.4024]]}}, "values": {"formation_energy_eV_per_atom": -0.862, "energy_above_hull_meV_per_atom": 214, "band_gap_eV": 1.07, "density_g_per_cm3": 5.06, "volume_Å3_per_atom": 9.9, "magnetic_order": "ferrimagnetic", "kind_of_order_is_decided_in_this_method": false, "net_moment_μB_per_formula_unit": 3.0, "dimensions_of_bonding": 2, "is_polar": false, "nearest_neighbours_Å": {"Co–O": 1.87, "Fe–O": 1.87}, "neighbours": {"Co1, Co2 and Co3": "6 O at 1.87 to 1.88 Å [CoO₆ octahedron, angles 82 to 98°]", "Fe": "6 O at 1.87 Å [FeO₆ octahedron, angles 83 to 97°]", "O1 and O4": "1 Fe at 1.87 Å and 2 Co at 1.88 Å", "O2 and O3": "3 Co at 1.87 Å"}, "shortest_distances_of_other_pairs_Å": {"Co–Co": 2.81, "Co–Fe": 2.81}, "lowest_mixture_of_other_formulas": [{"formula": "Co3O4", "space_group": "Fd-3m", "share_of_atoms": 0.648, "formation_energy_eV_per_atom": -1.294, "structure_is_from": "the Materials Project"}, {"formula": "O2", "share_of_atoms": 0.213}, {"formula": "Fe2O3", "space_group": "R-3c", "share_of_atoms": 0.139, "formation_energy_eV_per_atom": -1.715, "structure_is_from": "the Materials Project"}], "energy_above_that_mixture_meV_per_atom": 214}, "notes_on_the_results": {"notes": ["Through their 6 O, Co1 and Co2 each share edges with 6 Co. Through its 6 O, Co3 shares edges with 3 Co and 3 Fe. Through its 6 O, Fe shares edges with 6 Co.", "The strongest bonds, judged by their lengths, form layers, and the shortest contact between those is O–O at 2.96 Å.", "The magnetic order is undecided, since the lowest states are too close to rank with confidence.", "Occupations of the d shells' natural orbitals, out of 1 for each spin, with U = 2.3 eV on Co and 2.5 eV on Fe: Co1, majority 0.99 × 3, 0.56 × 2 and minority 0.99 × 2, 0.42 × 2, 0.13; Co2, majority 0.99 × 3, 0.55 × 2 and minority 0.99 × 2, 0.43 × 2, 0.14; half of Co3, majority 0.98 × 2, 0.97, 0.36 × 2 and minority 0.98 × 2, 0.95, 0.35 × 2; half of Co3, majority 0.99 × 3, 0.56 × 2 and minority 0.99 × 2, 0.42 × 2, 0.18. Other sites are left out.", "The electrons with a U may settle in several states, and this is the lowest that a search found in this cell. The orbitals with a U have less symmetry than the starting structure, and the atoms were free to follow.", "Whether the band gap is direct is left open, since the calculated cell is nearly 3 copies of a smaller one, whose bands it folds together."]}, "run_times": {"relaxation_and_ground_state": ["The learned potential PET-OMat, first guess at the structure, which DFT may not use (18 atoms): 13 s on 4 vCPUs (AMD EPYC).", "r²SCAN+U+rVV10 single point, 14 runs (18 atoms): from 9 s (60 k-points, light settings) to 3.5 min (42 k-points, spin-polarised) on 4 vCPUs (AMD EPYC), summing to 18 min.", "r²SCAN+U+rVV10 single point, 55 runs (spin-polarised): from 10 s (18 atoms, 60 k-points, light settings) to 4.2 min (18 atoms, 128 k-points, light settings) on 16 vCPUs, summing to 39 min.", "r²SCAN+U+rVV10 search for the lowest filling of the orbitals, 4 runs (18 atoms, spin-polarised, light settings): from 34 s (18 k-points) to 16 min (12 k-points) on 4 vCPUs (AMD EPYC), summing to 38 min.", "r²SCAN+U+rVV10 single point, 4 runs (18 atoms, spin-polarised): from 98 s (48 k-points) to 31 min (42 k-points) on 4 vCPUs (AMD EPYC), summing to 74 min.", "r²SCAN+U+rVV10 single point, 8 runs (spin-polarised, light settings): from 48 s (36 atoms, 40 k-points) to 77 s (18 atoms, 144 k-points) on 16 vCPUs (AMD EPYC), summing to 7.8 min.", "r²SCAN+U+rVV10 relaxation, 13 runs (spin-polarised): from 20 s (18 atoms, 60 k-points, 6 steps) to 3.5 min (18 atoms, 192 k-points, 14 steps) on 16 vCPUs, summing to 21 min.", "r²SCAN+U+rVV10 single point with band energies, 3 runs (18 atoms, 256 k-points, spin-polarised): from 27 s (bands at 15 k-points) to 45 s (bands at 122 k-points) on 16 vCPUs (AMD EPYC), summing to 1.9 min.", "Together these used 27 vCPU-hours."]}}